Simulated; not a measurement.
{"formula": "Ca3GaAl3", "space_group": "C2/m", "property": "plasma frequency and Fermi velocity", "method": {"name": "r²SCAN", "program": "The DFT code and BoltzTraP2 26.3.1", "known_error": "In our tests on 28 metals, its plasma frequencies missed the measured ones by 13% in the median and were mostly too high, most of all in the magnets Fe and FeSn, at 1.7 and 2.6 times the measured."}, "notes": ["BoltzTraP2 interpolated the bands from 1256 irreducible k-points. The sums over the Fermi surface are at 300 K, without spin–orbit coupling. The plasma frequency is Drude's, unscreened. All electrons are taken to have one mean free path λ, which isn't calculated. Correlations that make electrons heavier are left out."], "values": {"plasma_frequency_eV": 2.77, "rms_fermi_velocity_1e5_m_per_s": 3.77, "resistivity_times_mean_free_path_1e-16_ohm_m2": 25.9, "lowest_plasma_frequency_eV": 2.18, "highest_plasma_frequency_eV": 3.58, "resistivity_times_mean_free_path_along_best_axis_1e-16_ohm_m2": 16.5, "resistivity_times_mean_free_path_along_worst_axis_1e-16_ohm_m2": 38.0}, "structure": {"cell": {"a": 11.086, "b": 4.5, "c": 15.151, "beta": 109.87}, "sites": [["Ca", "4i", 0.0338, 0, 0.3837], ["Ca", "4i", 0.1065, 0, 0.9213], ["Ca", "4i", 0.2485, 0, 0.2309], ["Ga", "4i", 0.2583, 0, 0.6082], ["Al", "4i", 0.362, 0, 0.4638], ["Al", "4i", 0.3993, 0, 0.9233], ["Al", "4i", 0.4552, 0, 0.7663]], "relaxed_in": "r²SCAN", "starting_structure": "a calculated one from the Alexandria database"}, "ground_state": {"method": "r²SCAN", "program": "dft", "energy_above_hull_meV_per_atom": 56, "magnetic_order": "none"}, "notes_on_the_results": {"notes": ["The plasma frequency is 3.58 eV along b, 2.31 at 4° from [101] and 2.18 at 15° from [10−1], with a root mean square of 2.77. On their own k-mesh, these sums have 0.52 states per eV and atom at the Fermi level.", "The resistivity times λ is 16.5 × 10⁻¹⁶ Ω m² along b, 34.8 at 8° from the normal to the bc plane and 38.0 at 8° from c, with a harmonic mean of 25.9."]}, "run_times": {"this_property": ["r²SCAN single point with band energies, 7 runs (14 atoms, 144 k-points): from 19 s (bands at 64 k-points) to 54 s (bands at 1,256 k-points) on 16 vCPUs (Intel Xeon), summing to 3.3 min.", "BoltzTraP2, band interpolation and Boltzmann transport, 4 runs (14 atoms, 9 bands): from 3 s (64 irreducible k-points) to 10 s (1,256 irreducible k-points) on 4 vCPUs (AMD EPYC), summing to 20 s.", "Together these used 55 vCPU-minutes."]}}